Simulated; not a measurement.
{"series": "Wet etching by H₂O₂, as an oxidant, with 3 further water molecules: Si–SiH₃, with H or NH₂ on the centre", "what_changes": "the number of NH₂ groups on the centre", "about": "These values are gathered from the members' own records, and the series may have further members that aren't given here. A pair of members is compared in the methods that have both. The methods disagree on it if two put it in opposite orders, each by more than any stated margin, and it's otherwise too close to tell if one is within that margin. Signs are counted likewise. A percentage is null where the mean size is within the margin. Agreement between methods doesn't show that they're right.", "quantities": [{"quantity": "the free-energy barrier at 25 °C, in kJ/mol, as the largest rise from the separate reactants, their complex or an intermediate", "methods_and_checks": ["Each cluster is a free molecule, whose name gives the bond that breaks after a dash, or as atoms 1 and 2 of its SMILES, and one step's rate isn't a film's etch rate. The functionals' values are def2-TZVPD single points by PySCF 2.15.1, in SMD water unless another continuum is named, on B3LYP-D4's structures, which a learned potential proposed, and with B3LYP-D4's vibrations. Any CCSD(T) is Psi4 1.11's DLPNO, with MP2's correction to the basis limit and ωB97M-V's solvation. The separate reactants are the cluster alone, and the etchant with its waters, each at 1 mol/L but for water, which is pure. Every method's barrier is along the path whose top is the lowest found by ωB97M-V, though it may start from a minimum beside that path, and every method's highest free energy is on that same path, which needn't be the lowest by the other methods. These calculations missed their check against measurements. ωB97M-V's barriers are 13 kJ/mol (17%) off on average for molecules in water, and order 49 of 53 clearly different pairs rightly, but its differences are about as far off as the measured ones are large. Against films' etch rates it's 27 kJ/mol (30%) off for Si, Ge and their compounds, and 44 (54%) too low for metals' oxides. It orders only 24 of 35 clear pairs of films rightly, and wrongly makes nitride faster than silica in dilute HF, and Ge slower than Si in H₂O₂.", "In our oxidations by peroxides, ωB97M-V is on average 14 kJ/mol (about 12% of the barrier) above CCSD(T) at 100 highest saddles whose O–O is over 1.7 Å, by up to 49, but on average level with it at 292 shorter ones. So a barrier with a long O–O is probably too high, and its choice between two mechanisms with unlike O–O lengths is unreliable.", "The products' complex is the lowest oxidised form that was found, which may lie further steps beyond the last saddle."]}, {"quantity": "the path's highest free energy above the separate reactants at 25 °C, in kJ/mol", "methods_and_checks": ["Each cluster is a free molecule, whose name gives the bond that breaks after a dash, or as atoms 1 and 2 of its SMILES, and one step's rate isn't a film's etch rate. The functionals' values are def2-TZVPD single points by PySCF 2.15.1, in SMD water unless another continuum is named, on B3LYP-D4's structures, which a learned potential proposed, and with B3LYP-D4's vibrations. Any CCSD(T) is Psi4 1.11's DLPNO, with MP2's correction to the basis limit and ωB97M-V's solvation. The separate reactants are the cluster alone, and the etchant with its waters, each at 1 mol/L but for water, which is pure. Every method's barrier is along the path whose top is the lowest found by ωB97M-V, though it may start from a minimum beside that path, and every method's highest free energy is on that same path, which needn't be the lowest by the other methods. These calculations missed their check against measurements. ωB97M-V's barriers are 13 kJ/mol (17%) off on average for molecules in water, and order 49 of 53 clearly different pairs rightly, but its differences are about as far off as the measured ones are large. Against films' etch rates it's 27 kJ/mol (30%) off for Si, Ge and their compounds, and 44 (54%) too low for metals' oxides. It orders only 24 of 35 clear pairs of films rightly, and wrongly makes nitride faster than silica in dilute HF, and Ge slower than Si in H₂O₂.", "In our oxidations by peroxides, ωB97M-V is on average 14 kJ/mol (about 12% of the barrier) above CCSD(T) at 100 highest saddles whose O–O is over 1.7 Å, by up to 49, but on average level with it at 292 shorter ones. So a barrier with a long O–O is probably too high, and its choice between two mechanisms with unlike O–O lengths is unreliable.", "The products' complex is the lowest oxidised form that was found, which may lie further steps beyond the last saddle."], "members": [{"member": "SiH₃–SiH₃", "ωB97M-V": 137.9, "PBE0-D3(BJ)": 122.2, "r²SCAN-D4": 89.6, "LC-ωPBE-D3(BJ)": 157.5, "CCSD(T)": 143.1, "ωB97M-V in C-PCM": 144.6}, {"member": "SiH₂(NH₂)–SiH₃", "ωB97M-V": 61.1, "PBE0-D3(BJ)": 58.3, "r²SCAN-D4": 53.1, "LC-ωPBE-D3(BJ)": 72.0, "CCSD(T)": 69.7, "ωB97M-V in C-PCM": 62.4}, {"member": "SiH(NH₂)₂–SiH₃", "ωB97M-V": 59.6, "PBE0-D3(BJ)": 54.5, "r²SCAN-D4": 47.6, "LC-ωPBE-D3(BJ)": 57.1, "CCSD(T)": 67.3, "ωB97M-V in C-PCM": 64.8}, {"member": "Si(NH₂)₃–SiH₃", "ωB97M-V": 48.1, "PBE0-D3(BJ)": 46.9, "r²SCAN-D4": 39.0, "LC-ωPBE-D3(BJ)": 55.6, "CCSD(T)": 56.1, "ωB97M-V in C-PCM": 52.6}], "agreement": {"margin": 4.0, "all methods": {"on_each_member's_sign": {"agree": 4, "disagree": 0}, "on_each_pair's_order": {"agree": 4, "disagree": 0, "too_close_to_tell": 2}}, "PBE0-D3(BJ) against ωB97M-V": {"on_each_member's_sign": {"agree": 4, "disagree": 0}, "on_each_pair's_order": {"agree": 5, "disagree": 0, "too_close_to_tell": 1}, "mean_difference": -6.2, "mean_absolute_difference_as_percent_of_the_mean_size": 8.1, "mean_absolute_difference_in_changes_between_members_as_percent_of_their_mean_size": 16.9}, "r²SCAN-D4 against ωB97M-V": {"on_each_member's_sign": {"agree": 4, "disagree": 0}, "on_each_pair's_order": {"agree": 5, "disagree": 0, "too_close_to_tell": 1}, "mean_difference": -19.4, "mean_absolute_difference_as_percent_of_the_mean_size": 25.2, "mean_absolute_difference_in_changes_between_members_as_percent_of_their_mean_size": 45.7}, "LC-ωPBE-D3(BJ) against ωB97M-V": {"on_each_member's_sign": {"agree": 4, "disagree": 0}, "on_each_pair's_order": {"agree": 4, "disagree": 0, "too_close_to_tell": 2}, "mean_difference": 8.87, "mean_absolute_difference_as_percent_of_the_mean_size": 13.2, "mean_absolute_difference_in_changes_between_members_as_percent_of_their_mean_size": 25.7}, "CCSD(T) against ωB97M-V": {"on_each_member's_sign": {"agree": 4, "disagree": 0}, "on_each_pair's_order": {"agree": 5, "disagree": 0, "too_close_to_tell": 1}, "mean_difference": 7.37, "mean_absolute_difference_as_percent_of_the_mean_size": 9.6, "mean_absolute_difference_in_changes_between_members_as_percent_of_their_mean_size": 3.9}, "ωB97M-V in C-PCM against ωB97M-V": {"on_each_member's_sign": {"agree": 4, "disagree": 0}, "on_each_pair's_order": {"agree": 5, "disagree": 0, "too_close_to_tell": 1}, "mean_difference": 4.42, "mean_absolute_difference_as_percent_of_the_mean_size": 5.8, "mean_absolute_difference_in_changes_between_members_as_percent_of_their_mean_size": 6.2}}}, {"quantity": "the free energy of the whole reaction with the neutral reagent, between separate molecules with no explicit water at 25 °C, in kJ/mol", "methods_and_checks": ["Each cluster is a free molecule, whose name gives the bond that breaks after a dash, or as atoms 1 and 2 of its SMILES, and one step's rate isn't a film's etch rate. The functionals' values are def2-TZVPD single points by PySCF 2.15.1, in SMD water unless another continuum is named, on B3LYP-D4's structures, which a learned potential proposed, and with B3LYP-D4's vibrations. Any CCSD(T) is Psi4 1.11's DLPNO, with MP2's correction to the basis limit and ωB97M-V's solvation. The separate reactants are the cluster alone, and the etchant with its waters, each at 1 mol/L but for water, which is pure.", "Against eight measured equilibria, ωB97M-V's net reactions are 28 kJ/mol (109%) too favourable for the four in which HF replaces a borate's OH, and 6 (47%) off on average for the rest."], "members": [{"member": "SiH₃–SiH₃", "ωB97M-V": -502.7, "PBE0-D3(BJ)": -475.6, "r²SCAN-D4": -489.2, "LC-ωPBE-D3(BJ)": -490.9, "CCSD(T)": -512.1, "ωB97M-V in C-PCM": -504.9}, {"member": "SiH₂(NH₂)–SiH₃", "ωB97M-V": -534.8, "PBE0-D3(BJ)": -506.9, "r²SCAN-D4": -521.4, "LC-ωPBE-D3(BJ)": -522.8, "CCSD(T)": -543.8, "ωB97M-V in C-PCM": -536.7}, {"member": "SiH(NH₂)₂–SiH₃", "ωB97M-V": -544.5, "PBE0-D3(BJ)": -517.7, "r²SCAN-D4": -534.2, "LC-ωPBE-D3(BJ)": -532.3, "CCSD(T)": -553.7, "ωB97M-V in C-PCM": -546.0}, {"member": "Si(NH₂)₃–SiH₃", "ωB97M-V": -547.3, "PBE0-D3(BJ)": -519.9, "r²SCAN-D4": -536.2, "LC-ωPBE-D3(BJ)": -535.6, "CCSD(T)": -556.2, "ωB97M-V in C-PCM": -548.9}], "agreement": {"margin": 4.0, "all methods": {"on_each_member's_sign": {"agree": 4, "disagree": 0}, "on_each_pair's_order": {"agree": 5, "disagree": 0, "too_close_to_tell": 1}}, "PBE0-D3(BJ) against ωB97M-V": {"on_each_member's_sign": {"agree": 4, "disagree": 0}, "on_each_pair's_order": {"agree": 5, "disagree": 0, "too_close_to_tell": 1}, "mean_difference": 27.3, "mean_absolute_difference_as_percent_of_the_mean_size": 5.1, "mean_absolute_difference_in_changes_between_members_as_percent_of_their_mean_size": 2.5}, "r²SCAN-D4 against ωB97M-V": {"on_each_member's_sign": {"agree": 4, "disagree": 0}, "on_each_pair's_order": {"agree": 5, "disagree": 0, "too_close_to_tell": 1}, "mean_difference": 12.1, "mean_absolute_difference_as_percent_of_the_mean_size": 2.3, "mean_absolute_difference_in_changes_between_members_as_percent_of_their_mean_size": 8.3}, "LC-ωPBE-D3(BJ) against ωB97M-V": {"on_each_member's_sign": {"agree": 4, "disagree": 0}, "on_each_pair's_order": {"agree": 5, "disagree": 0, "too_close_to_tell": 1}, "mean_difference": 11.9, "mean_absolute_difference_as_percent_of_the_mean_size": 2.2, "mean_absolute_difference_in_changes_between_members_as_percent_of_their_mean_size": 1.2}, "CCSD(T) against ωB97M-V": {"on_each_member's_sign": {"agree": 4, "disagree": 0}, "on_each_pair's_order": {"agree": 5, "disagree": 0, "too_close_to_tell": 1}, "mean_difference": -9.13, "mean_absolute_difference_as_percent_of_the_mean_size": 1.7, "mean_absolute_difference_in_changes_between_members_as_percent_of_their_mean_size": 1.2}, "ωB97M-V in C-PCM against ωB97M-V": {"on_each_member's_sign": {"agree": 4, "disagree": 0}, "on_each_pair's_order": {"agree": 5, "disagree": 0, "too_close_to_tell": 1}, "mean_difference": -1.8, "mean_absolute_difference_as_percent_of_the_mean_size": 0.3, "mean_absolute_difference_in_changes_between_members_as_percent_of_their_mean_size": 1.7}}}]}